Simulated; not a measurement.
{"formula": "Ba2Pt2Au", "space_group": "Immm", "property": "Bader charges", "method": {"name": "r²SCAN, with Bader's analysis of the density", "program": "our DFT code", "known_error": "In our tests on over 100 crystals, our DFT code's and VASP's mean charges of an element differed by 0.01 e in the median, and by about 0.3 e at most, in perchlorates, where our DFT code's match a calculation with all the electrons."}, "notes": ["A Bader charge is not an oxidation state: in a salt it's usually smaller, and in an alloy it also counts how the atoms share the space.", "Our own script averages the atoms' charges, and gives any maximum of the density on a bond between two like atoms of a non-metal or metalloid to those atoms.", "Electrons between the atoms, as in an electride, count as an atom's unless the density has a maximum there.", "The values leave out spin–orbit coupling."], "structure": {"cell": {"a": 4.873, "b": 5.69, "c": 9.432}, "sites": [["Ba", "4i", 0, 0, 0.3063], ["Pt", "4g", 0, 0.2534, 0], ["Au", "2b", 0, 0.5, 0.5]], "relaxed_in": "r²SCAN", "starting_structure": "a calculated one from the Alexandria database"}, "values": {"mean_charges_e": {"Ba": 1.26, "Pt": -0.94, "Au": -0.64}, "mean_basin_volumes_Å3": {"Ba": 25.5, "Pt": 26.4, "Au": 27.0}}, "ground_state": {"method": "r²SCAN", "program": "our DFT code", "energy_above_hull_meV_per_atom": 49, "magnetic_order": "none"}, "run_times": {"this_property": ["Our DFT code, r²SCAN single point with Bader charges (5 atoms, 720 k-points): 21 s on 4 vCPUs (AMD EPYC)."]}}